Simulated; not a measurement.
{"formula": "Fe2B2O5", "space_group": "P-1", "property": "band gap", "method": {"name": "HSE06, without phonons or spin–orbit coupling", "program": "dft", "known_error": "In our tests on 44 magnetic insulators of 3d metals, HSE06 missed the measured gap, mostly an edge of absorption, by 0.7 eV on average, and was usually too wide."}, "notes": ["Whether the gap is direct is judged in the zone of the magnetic cell, which is twice as large as the crystal's primitive cell and folds its bands.", "Excitations within a partly filled d shell can absorb light far below this gap.", "The remaining notes are on the crystal's structure and ground state.", "r²SCAN+U can choose the wrong magnetic order, or give one to a crystal that really has none."], "caution": "The crystal's structure or ground state is in some doubt; see the notes after the results.", "structure": {"cell": {"a": 3.265, "b": 6.134, "c": 9.394, "alpha": 104.1, "beta": 90.66, "gamma": 91.82}, "sites": [["Fe", "2i", 0.2373, 0.3637, 0.1011], ["Fe", "2i", 0.2652, 0.7908, 0.6373], ["B", "2i", 0.3039, 0.3204, 0.6454], ["B", "2i", 0.3348, 0.8748, 0.1692], ["O", "2i", 0.2139, 0.0866, 0.1791], ["O", "2i", 0.2355, 0.2728, 0.4994], ["O", "2i", 0.2559, 0.5255, 0.7387], ["O", "2i", 0.2618, 0.6903, 0.0571], ["O", "2i", 0.4407, 0.1418, 0.7033]], "relaxed_in": "r²SCAN+U (U = 2.5 eV on Fe)", "starting_structure": "a calculated one from the Materials Project"}, "values": {"band_gap_eV": 3.5, "gap_type": "indirect", "least_direct_gap_eV": 3.62, "sizes_of_the_largest_moments_within_atomic_spheres_μB": {"Fe": 3.44}}, "measured": ["Measured: band gap 3.6 eV (absorption edge from diffuse reflectance)."], "ground_state": {"method": "r²SCAN+U", "program": "dft", "energy_above_hull_meV_per_atom": 8, "band_gap_eV": 2.87, "magnetic_order": "antiferromagnetic"}, "notes_on_the_results": {"notes": ["The remaining notes are on the crystal's structure and ground state.", "The lowest calculated mixture of competing phases rests on the fitted energy of Fe, with which that metal's compounds are usually off by 0.1 eV for each of its atoms, and seldom by over 0.3. Alloys and other metal-rich compounds of Fe are left out in r²SCAN+U, and one of them might lower the mixture."]}, "run_times": {"this_property": ["HSE06 single point with band energies (36 atoms, 20 k-points, bands at 3 k-points, spin-polarised): 16 min on 16 vCPUs (AMD EPYC)."]}}